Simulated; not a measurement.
{"formula": "Zn3In2Se6", "space_group": "R3", "property": "effective masses", "method": {"name": "r²SCAN+rVV10 without spin–orbit coupling or phonons, as the bare bands' conductivity masses, averaged over each edge's carriers at 300 K", "program": "The DFT code and BoltzTraP2 26.3.1", "known_error": "In our tests against HSE06 with spin–orbit coupling, r²SCAN's mean masses were 8% off for the electrons of 12 semiconductors and 13% off for the holes of nine, which were mostly too light."}, "notes": ["A carrier's mass is the harmonic mean over directions.", "The distance to the next band is the least at one k-point, among the states within 0.1 eV of the edge.", "Spin–orbit coupling on its heavy atoms can change the masses markedly.", "The remaining notes are on the crystal's structure and ground state.", "The gap in r²SCAN+rVV10 is typically 20 to 30% too narrow, by our tests."], "values": {"electron_mass_mₑ": 0.15, "electron_density_of_states_mass_mₑ": 0.14, "effective_density_of_conduction_states_at_300_K_per_cm3": 1.4e+18, "conduction_bottom_at": "Γ", "distance_to_the_next_conduction_band_eV": 1.04, "hole_mass_mₑ": 0.82, "hole_masses_by_direction_mₑ": {"in the ab plane": 2.1, "along c": 0.37}, "hole_density_of_states_mass_mₑ": 1.3, "effective_density_of_valence_states_at_300_K_per_cm3": 3.6e+19, "valence_top_at": "Γ", "distance_to_the_next_valence_band_eV": 0.01}, "structure": {"cell": {"a": 6.956, "c": 19.848}, "sites": [["Zn", "9b", 0.0016, 0.3139, 0], ["In", "3a", 0, 0, 0.1632], ["In", "3a", 0, 0, 0.4964], ["Se", "3a", 0, 0, 0.2957], ["Se", "3a", 0, 0, 0.6279], ["Se", "3a", 0, 0, 0.9503], ["Se", "9b", 0.0363, 0.3699, 0.456]], "relaxed_in": "r²SCAN+rVV10", "starting_structure": "a calculated one, made by putting other elements into a structure from the Materials Project or the Crystallography Open Database and relaxing it with the learned potential PET-OMat"}, "ground_state": {"method": "r²SCAN+rVV10", "program": "dft", "energy_above_hull_meV_per_atom": 19, "magnetic_order": "none"}, "run_times": {"this_property": ["r²SCAN+rVV10 single point with band energies, 6 runs (11 atoms, 50 k-points): from 9 s (bands at 40 k-points) to 41 s (bands at 320 k-points) on 16 vCPUs (AMD EPYC), summing to 2.2 min.", "BoltzTraP2, band interpolation and Boltzmann transport (11 atoms, 4 bands, 395 irreducible k-points): 14 s on 4 vCPUs (AMD EPYC).", "Together these used 36 vCPU-minutes."]}}